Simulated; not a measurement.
{"series": "Wet etching by peracetic acid, as an oxidant, with 3 further water molecules: Si(OH)–SiH₃, with SiH₃ or GeH₃ on the centre", "what_changes": "the number of GeH₃ groups on the centre", "about": "These values are gathered from the members' own records, and the series may have further members that aren't given here. A pair of members is compared in the methods that have both. The methods disagree on it if two put it in opposite orders, each by more than any stated margin, and it's otherwise too close to tell if one is within that margin. Signs are counted likewise. A percentage is null where the mean size is within the margin. Agreement between methods doesn't show that they're right.", "quantities": [{"quantity": "the free-energy barrier at 25 °C, in kJ/mol, as the largest rise from the separate reactants, their complex or an intermediate", "methods_and_checks": ["Each cluster is a free molecule, whose name gives the bond that breaks after a dash, or as atoms 1 and 2 of its SMILES, and one step's rate isn't a film's etch rate. The functionals' values are def2-TZVPD single points by PySCF 2.15.1, in SMD water unless another continuum is named, on B3LYP-D4's structures, which a learned potential proposed, and with B3LYP-D4's vibrations. Any CCSD(T) is Psi4 1.11's DLPNO, with MP2's correction to the basis limit and ωB97M-V's solvation. The separate reactants are the cluster alone, and the etchant with its waters, each at 1 mol/L but for water, which is pure. Every method's barrier is along the path whose top is the lowest found by ωB97M-V, though it may start from a minimum beside that path, and every method's highest free energy is on that same path, which needn't be the lowest by the other methods. These calculations missed their check against measurements. ωB97M-V's barriers are 13 kJ/mol (17%) off on average for molecules in water, and order 49 of 53 clearly different pairs rightly, but its differences are about as far off as the measured ones are large. Against films' etch rates it's 27 kJ/mol (30%) off for Si, Ge and their compounds, and 44 (54%) too low for metals' oxides. It orders only 24 of 35 clear pairs of films rightly, and wrongly makes nitride faster than silica in dilute HF, and Ge slower than Si in H₂O₂.", "In our oxidations by peroxides, ωB97M-V is on average 14 kJ/mol (about 12% of the barrier) above CCSD(T) at 100 highest saddles whose O–O is over 1.7 Å, by up to 49, but on average level with it at 292 shorter ones. So a barrier with a long O–O is probably too high, and its choice between two mechanisms with unlike O–O lengths is unreliable.", "The products' complex is the lowest oxidised form that was found, which may lie further steps beyond the last saddle."], "members": [{"member": "Si(SiH₃)₂(OH)–SiH₃", "note": "Oxidation in several steps.", "ωB97M-V": 87.3, "PBE0-D3(BJ)": 85.9, "LC-ωPBE-D3(BJ)": 104.7, "CCSD(T)": 98.8, "ωB97M-V in C-PCM": 94.8}, {"member": "Si(GeH₃)(SiH₃)(OH)–SiH₃", "note": "Oxidation in several steps.", "ωB97M-V": 92.4, "PBE0-D3(BJ)": 82.7, "r²SCAN-D4": 66.4, "LC-ωPBE-D3(BJ)": 112.3, "ωB97M-V in C-PCM": 100.4}, {"member": "Si(GeH₃)₂(OH)–SiH₃", "note": "Oxidation in several steps.", "ωB97M-V": 90.9, "PBE0-D3(BJ)": 79.3, "r²SCAN-D4": 65.5, "LC-ωPBE-D3(BJ)": 109.7, "ωB97M-V in C-PCM": 102.3}]}, {"quantity": "the path's highest free energy above the separate reactants at 25 °C, in kJ/mol", "methods_and_checks": ["Each cluster is a free molecule, whose name gives the bond that breaks after a dash, or as atoms 1 and 2 of its SMILES, and one step's rate isn't a film's etch rate. The functionals' values are def2-TZVPD single points by PySCF 2.15.1, in SMD water unless another continuum is named, on B3LYP-D4's structures, which a learned potential proposed, and with B3LYP-D4's vibrations. Any CCSD(T) is Psi4 1.11's DLPNO, with MP2's correction to the basis limit and ωB97M-V's solvation. The separate reactants are the cluster alone, and the etchant with its waters, each at 1 mol/L but for water, which is pure. Every method's barrier is along the path whose top is the lowest found by ωB97M-V, though it may start from a minimum beside that path, and every method's highest free energy is on that same path, which needn't be the lowest by the other methods. These calculations missed their check against measurements. ωB97M-V's barriers are 13 kJ/mol (17%) off on average for molecules in water, and order 49 of 53 clearly different pairs rightly, but its differences are about as far off as the measured ones are large. Against films' etch rates it's 27 kJ/mol (30%) off for Si, Ge and their compounds, and 44 (54%) too low for metals' oxides. It orders only 24 of 35 clear pairs of films rightly, and wrongly makes nitride faster than silica in dilute HF, and Ge slower than Si in H₂O₂.", "In our oxidations by peroxides, ωB97M-V is on average 14 kJ/mol (about 12% of the barrier) above CCSD(T) at 100 highest saddles whose O–O is over 1.7 Å, by up to 49, but on average level with it at 292 shorter ones. So a barrier with a long O–O is probably too high, and its choice between two mechanisms with unlike O–O lengths is unreliable.", "The products' complex is the lowest oxidised form that was found, which may lie further steps beyond the last saddle."], "members": [{"member": "Si(SiH₃)₂(OH)–SiH₃", "ωB97M-V": 87.3, "PBE0-D3(BJ)": 85.9, "LC-ωPBE-D3(BJ)": 104.7, "CCSD(T)": 98.8, "ωB97M-V in C-PCM": 94.8}, {"member": "Si(GeH₃)(SiH₃)(OH)–SiH₃", "ωB97M-V": 92.4, "PBE0-D3(BJ)": 82.7, "r²SCAN-D4": 66.4, "LC-ωPBE-D3(BJ)": 112.3, "ωB97M-V in C-PCM": 100.4}, {"member": "Si(GeH₃)₂(OH)–SiH₃", "ωB97M-V": 90.9, "PBE0-D3(BJ)": 79.3, "r²SCAN-D4": 65.5, "LC-ωPBE-D3(BJ)": 109.7, "ωB97M-V in C-PCM": 102.3}]}, {"quantity": "the free energy of the whole reaction with the neutral reagent, between separate molecules with no explicit water at 25 °C, in kJ/mol", "methods_and_checks": ["Each cluster is a free molecule, whose name gives the bond that breaks after a dash, or as atoms 1 and 2 of its SMILES, and one step's rate isn't a film's etch rate. The functionals' values are def2-TZVPD single points by PySCF 2.15.1, in SMD water unless another continuum is named, on B3LYP-D4's structures, which a learned potential proposed, and with B3LYP-D4's vibrations. Any CCSD(T) is Psi4 1.11's DLPNO, with MP2's correction to the basis limit and ωB97M-V's solvation. The separate reactants are the cluster alone, and the etchant with its waters, each at 1 mol/L but for water, which is pure.", "Against eight measured equilibria, ωB97M-V's net reactions are 28 kJ/mol (109%) too favourable for the four in which HF replaces a borate's OH, and 6 (47%) off on average for the rest."], "members": [{"member": "Si(SiH₃)₂(OH)–SiH₃", "ωB97M-V": -520.6, "PBE0-D3(BJ)": -490.3, "r²SCAN-D4": -497.4, "LC-ωPBE-D3(BJ)": -510.2, "CCSD(T)": -526.4, "ωB97M-V in C-PCM": -520.9}, {"member": "Si(GeH₃)(SiH₃)(OH)–SiH₃", "ωB97M-V": -522.1, "PBE0-D3(BJ)": -491.8, "r²SCAN-D4": -499.1, "LC-ωPBE-D3(BJ)": -511.8, "CCSD(T)": -527.9, "ωB97M-V in C-PCM": -522.3}, {"member": "Si(GeH₃)₂(OH)–SiH₃", "ωB97M-V": -522.5, "PBE0-D3(BJ)": -491.8, "r²SCAN-D4": -499.3, "LC-ωPBE-D3(BJ)": -512.0, "CCSD(T)": -527.4, "ωB97M-V in C-PCM": -522.7}], "agreement": {"margin": 4.0, "all methods": {"on_each_member's_sign": {"agree": 3, "disagree": 0}, "on_each_pair's_order": {"agree": 0, "disagree": 0, "too_close_to_tell": 3}}, "PBE0-D3(BJ) against ωB97M-V": {"on_each_member's_sign": {"agree": 3, "disagree": 0}, "on_each_pair's_order": {"agree": 0, "disagree": 0, "too_close_to_tell": 3}, "mean_difference": 30.4, "mean_absolute_difference_as_percent_of_the_mean_size": 5.8, "mean_absolute_difference_in_changes_between_members_as_percent_of_their_mean_size": null}, "r²SCAN-D4 against ωB97M-V": {"on_each_member's_sign": {"agree": 3, "disagree": 0}, "on_each_pair's_order": {"agree": 0, "disagree": 0, "too_close_to_tell": 3}, "mean_difference": 23.1, "mean_absolute_difference_as_percent_of_the_mean_size": 4.4, "mean_absolute_difference_in_changes_between_members_as_percent_of_their_mean_size": null}, "LC-ωPBE-D3(BJ) against ωB97M-V": {"on_each_member's_sign": {"agree": 3, "disagree": 0}, "on_each_pair's_order": {"agree": 0, "disagree": 0, "too_close_to_tell": 3}, "mean_difference": 10.4, "mean_absolute_difference_as_percent_of_the_mean_size": 2.0, "mean_absolute_difference_in_changes_between_members_as_percent_of_their_mean_size": null}, "CCSD(T) against ωB97M-V": {"on_each_member's_sign": {"agree": 3, "disagree": 0}, "on_each_pair's_order": {"agree": 0, "disagree": 0, "too_close_to_tell": 3}, "mean_difference": -5.5, "mean_absolute_difference_as_percent_of_the_mean_size": 1.1, "mean_absolute_difference_in_changes_between_members_as_percent_of_their_mean_size": null}, "ωB97M-V in C-PCM against ωB97M-V": {"on_each_member's_sign": {"agree": 3, "disagree": 0}, "on_each_pair's_order": {"agree": 0, "disagree": 0, "too_close_to_tell": 3}, "mean_difference": -0.233, "mean_absolute_difference_as_percent_of_the_mean_size": 0.0, "mean_absolute_difference_in_changes_between_members_as_percent_of_their_mean_size": null}}}]}